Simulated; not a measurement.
{"case": "F as an interstitial at the interface of Al(001) on Si(001)", "method": "The results below are calculated by density functional theory, and not measured. Each follows the name of its functional. The learned potential PET-MAD relaxed 163 starting structures. From its lowest, the roomiest holes and displacements of the best, r²SCAN in our DFT code (PAW, 500 eV, Gaussian smearing of 0.1 eV) relaxed 26 to 0.02 eV/Å on a shifted 3×3 k-mesh, and gave the listed sites' values on 6×6. The slab has a dipole correction. Its two ends are held, at the distance that PET-MAD's relaxation or else the clean cell gave, unless r²SCAN's stress across it was over 0.3 GPa and so reset that. HSE06, also in our DFT code, ran on the whole cell at r²SCAN's structures. Its value is its difference from r²SCAN on 4×4, added to r²SCAN's. Taking that on 3×3 instead moves the energies and shifts that are given by up to 0.05 eV. For 4 of HSE06's sites our DFT code warned that a state with a gap or unpaired electrons might lie lower, which wasn't pursued. Band edges are the bulk crystal's in the same functional, placed in the cell by the potential at its atoms. For the lower density, only each region's lowest site, and any undistorted rival of a distorted one, were relaxed again by r²SCAN in a wider cell, with spin where they had it and values on 2×2. The meshes leave a change of under about 0.03 eV between the densities unresolved. A site has spin only where a moment is given. Nothing has spin–orbit coupling.", "check_against_measurements": "This method failed its check against measurements: r²SCAN missed 14 segregation and partition energies at silicides and germanides by 0.46 eV (root mean square), against 0.28 eV for guessing zero, though nearly all of those rest on one study each and about half weren't at equilibrium. Its shifts at the lowest site missed 22 measured changes in the effective barrier, mostly at unknown densities of dopant, by 0.26 eV, against 0.29 eV for guessing no change, and had the right sign for only 11 of the 15 that were 0.1 eV or more. No measurement tested the segregation energy from the semiconductor's interior, which site is lowest, the barriers themselves, or any value in HSE06 or at the lower density.", "numerical_checks": "In 24 cases at contacts, r²SCAN single points in VASP came within 0.08 eV of our DFT code's for one segregation energy each and any shift, and a finer k-mesh moved those by up to 0.04 eV. A longer search found no lower site for that energy but for a form of Se in Si that only a dense sheet can take. A slab thinner by a fifth moved four dopants' energies at one contact by up to 0.07 eV from the semiconductor's interior and 0.13 eV from the metal's.", "limits": "This is one ordered interface at 0 K, with one dopant atom in each cell. It has no steps, dislocations, vacancies, clusters or second phases, which can dominate a real sample, and nothing tests whether so much of the dopant would dissolve.", "interface": "Calculated figures here are r²SCAN's, unless another method is named. Al (fcc, space group Fm-3m, with a = 3.99 Å before straining) is laid with its (001) face on Si(001), and its [1 0 0] direction along the semiconductor's [1 1 0]. The semiconductor has r²SCAN's own lattice, and the contact is strained to fit it, by −3.6% both along that direction and across it. That leaves it under a mean compression of 4.2 GPa, which a relaxed film lacks. That stress raises a dopant's energy inside the contact by about 0.13 eV for each 5 Å³ that it adds, and does the opposite for one that shrinks the crystal. This orientation was picked because it fits a small cell, and needn't be the one in which a real film grows. The Si ends in a plane of 4 Si. The next plane has 4 Al, and the one over it 8 Al. The bonds from the semiconductor to the contact, up to 1.2 times the sum of the covalent radii, are 8 Si–Al of 2.47 Å. The slab has 28 Å of the semiconductor under 14 Å of the contact. The contact's far face is held on the strained crystal's sites, and is bare. Hydrogen closes every bond of the semiconductor's far face. The learned potential PET-MAD searched over where the contact begins and how the two lie, with single atoms of Al added or removed, and r²SCAN relaxed 10 of its lowest structures. The lowest of those was taken. Short anneals with that potential then found no lower arrangement of the same atoms. The search may have missed a lower structure, and kept only abrupt ones, so any mixing or further reaction of the two crystals is left out. The structure wasn't compared with a measured one.", "definitions": "The segregation energy is that of the cell with F on the lowest site found at the interface, less that with it on the lowest found in one side's interior, both as an interstitial. It is negative where the dopant prefers the interface, which reaches from about 2.8 Å under the boundary to 3.8 Å over it. The boundary is the height at which Si, below, meets Al. The energies in sites count from that lowest site at the interface. Every cell is neutral and has one dopant, so in an interior too the dopants form a sheet. Its carriers can pass to the other side, 1 to 2 nm away, so that reference isn't a bulk crystal's at a set Fermi level. The shift is the doped cell's barrier for electrons less the clean cell's, from the electrostatic potential at the deep atoms of each side, so that it includes any band bending in the first 1 to 2 nm. The barrier for holes changes by as much the other way. A barrier lies between the Fermi level and a band edge of bulk Si, and is negative where the Fermi level is in that band. F was also tried in place of Al or Si, with DFT only where the potential put that near the lowest. Sites that replace different atoms are compared at the chemical potentials that the crystals Si and Al set.", "warnings": ["Some of these results are doubtful; see the notes after them."], "dopant_density_in_1e14_per_cm2": 1.69, "segregation_energy_eV": {"from the interior of Si": {"r2SCAN": -2.29, "HSE06": -2.25}, "from the interior of Al": {"r2SCAN": -1.76, "HSE06": -1.64}}, "electron_barrier_shift_eV": {"r2SCAN": 0.0, "HSE06": -0.01}, "lowest_site_at_the_interface": {"relaxed_in": "r2SCAN", "place": "the interface", "sort": "as an interstitial", "height_over_the_boundary_A": 0.9, "neighbours": "2 Al at 1.85 to 1.87 Å"}, "partition_energy_eV": {"inside Al less inside Si": {"r2SCAN": -0.53, "HSE06": -0.62}}, "barriers_eV": {"r2SCAN": {"clean": {"for electrons": 0.63, "for holes": 0.15}, "doped": {"for electrons": 0.63, "for holes": 0.15}}, "HSE06": {"clean": {"for electrons": 0.87, "for holes": 0.28}, "doped": {"for electrons": 0.86, "for holes": 0.29}}}, "at_a_lower_density_in_r2SCAN": {"dopant_density_in_1e14_per_cm2": 0.42, "segregation_energy_eV": {"from the interior of Si": -1.95, "from the interior of Al": -1.66}, "electron_barrier_shift_eV": 0.0, "neighbours_at_the_interface": "2 Al at 1.83 to 1.86 Å"}, "over_all_sorts_of_site_in_r2SCAN": {"lowest_sort": {"at the interface": "as an interstitial", "inside Si": "as an interstitial", "inside Al": "in place of Al"}, "segregation_energy_eV": {"from the interior of Si": -2.29, "from the interior of Al": -1.37}, "electron_barrier_shift_eV": 0.0}, "sites": [{"relaxed_in": "r2SCAN", "place": "the interior of Si", "sort": "as an interstitial", "height_over_the_boundary_A": -15.4, "neighbours": "2 Si at 1.76 to 1.77 Å", "counts_as_the_interface": false, "energy_eV": {"r2SCAN": 2.29, "HSE06": 2.25}, "raises_the_upper_ends_levels_against_the_lowers_by_eV": {"r2SCAN": 0.74}}, {"relaxed_in": "r2SCAN", "place": "the interface", "sort": "as an interstitial", "height_over_the_boundary_A": -0.1, "neighbours": "1 Al at 1.69 Å", "an_atom_beside_it_bonds_to_one_beside_its_copy_in_the_next_cell": true, "largest_move_of_another_atom_A": 0.9, "counts_as_the_interface": true, "energy_eV": {"r2SCAN": 0.51}, "electron_barrier_shift_eV": {"r2SCAN": null}}, {"relaxed_in": "r2SCAN", "place": "the interface", "sort": "as an interstitial", "height_over_the_boundary_A": 0.5, "neighbours": "2 Al at 1.86 Å", "counts_as_the_interface": true, "energy_eV": {"r2SCAN": 0.04}, "electron_barrier_shift_eV": {"r2SCAN": 0.01}}, {"relaxed_in": "r2SCAN", "place": "the interface", "sort": "as an interstitial", "height_over_the_boundary_A": 0.8, "neighbours": "3 Al at 1.98 to 1.99 Å", "counts_as_the_interface": true, "energy_eV": {"r2SCAN": 0.02, "HSE06": 0.03}, "electron_barrier_shift_eV": {"r2SCAN": -0.01, "HSE06": 0.0}}, {"relaxed_in": "r2SCAN", "place": "the interface", "sort": "as an interstitial", "height_over_the_boundary_A": 0.9, "neighbours": "2 Al at 1.85 to 1.87 Å", "counts_as_the_interface": true, "energy_eV": {"r2SCAN": 0.0, "HSE06": 0.0}, "electron_barrier_shift_eV": {"r2SCAN": 0.0, "HSE06": -0.01}}, {"relaxed_in": "r2SCAN", "place": "the interior of Al", "sort": "as an interstitial", "height_over_the_boundary_A": 5.8, "neighbours": "4 Al at 1.97 to 2.00 Å", "counts_as_the_interface": false, "energy_eV": {"r2SCAN": 1.76, "HSE06": 1.64}}, {"relaxed_in": "r2SCAN", "place": "the interior of Al", "sort": "in place of Al", "height_over_the_boundary_A": 7.8, "neighbours": "3 Al at 1.93 to 1.95 Å", "replaces_atom": 117, "moved_off_that_site_A": 1.5, "counts_as_the_interface": false, "energy_eV": {"r2SCAN": 1.37}}], "change_in_an_electrons_potential_energy": {"about": "In r²SCAN, with the dopant on that lowest site: the median over the other atoms in slices of 4 Å, against the deep atoms of Si.", "height_over_the_boundary_A": [-29, -25, -21, -18, -15, -11, -6, -2, 2, 6, 10, 14], "eV": [0.0, 0.0, 0.0, 0.0, 0.0, 0.0, -0.01, -0.01, -0.03, 0.0, 0.0, 0.0]}, "why_null": ["For a shift in sites: a site's form may exist only in a dense sheet, and no wider cell bore it out."], "structures": {"about": "Cartesian positions in Å, both relaxed in r²SCAN. The doped one has the lowest site at the interface, and began from PET-MAD's relaxed structure. Atoms count from 1.", "cell": [[7.6993, 0.0, 0.0], [0.0, 7.6993, 0.0], [0.0, 0.0, 58.7949]], "boundary_z": 37.15, "held_atoms": [1, 2, 9, 10, 17, 18, 25, 26, 33, 34, 35, 36, 37, 38, 39, 40, 120, 121, 125, 126, 130, 131, 135, 136, 140, 141, 145, 146, 150, 151, 155, 156], "clean": ["Si 3.554 3.855 7.652", "Si 3.903 5.779 8.937", "Si 5.823 1.931 10.297", "Si 5.786 3.855 11.657", "Si 0.012 0.006 13.018", "Si 0.014 1.931 14.380", "Si 1.939 5.780 15.741", "Si 1.939 0.006 17.103", "Si 3.555 0.004 7.651", "Si 3.902 1.929 8.937", "Si 5.823 5.780 10.297", "Si 5.786 0.006 11.657", "Si 0.012 3.856 13.018", "Si 0.014 5.780 14.379", "Si 1.939 1.931 15.741", "Si 1.939 3.855 17.103", "Si 7.404 3.855 7.652", "Si 0.053 5.780 8.937", "Si 1.974 1.931 10.297", "Si 1.937 3.856 11.657", "Si 3.861 0.006 13.018", "Si 3.864 1.931 14.380", "Si 5.789 5.780 15.741", "Si 5.788 0.006 17.103", "Si 7.404 0.006 7.652", "Si 0.053 1.931 8.937", "Si 1.973 5.780 10.297", "Si 1.936 0.006 11.657", "Si 3.861 3.856 13.018", "Si 3.864 5.780 14.380", "Si 5.789 1.931 15.741", "Si 5.788 3.856 17.103", "H 2.081 3.857 7.451", "H 4.120 3.857 6.278", "H 2.081 0.005 7.449", "H 4.121 0.006 6.278", "H 0.270 3.855 6.278", "H 5.930 3.857 7.451", "H 5.930 0.009 7.452", "H 0.269 0.007 6.278", "Si 3.864 3.855 18.464", "Si 3.864 5.780 19.826", "Si 5.788 1.931 21.188", "Si 5.788 3.856 22.549", "Si 0.014 0.006 23.911", "Si 0.014 1.931 25.272", "Si 1.939 5.780 26.633", "Si 1.939 0.006 27.994", "Si 3.863 3.856 29.355", "Si 3.864 0.006 18.464", "Si 3.864 1.931 19.826", "Si 5.788 5.781 21.188", "Si 5.788 0.006 22.549", "Si 0.014 3.856 23.911", "Si 0.014 5.781 25.272", "Si 1.939 1.931 26.633", "Si 1.939 3.856 27.994", "Si 3.863 0.006 29.355", "Si 0.014 3.856 18.464", "Si 0.014 5.780 19.826", "Si 1.939 1.931 21.188", "Si 1.939 3.856 22.549", "Si 3.863 0.006 23.911", "Si 3.863 1.931 25.272", "Si 5.788 5.780 26.633", "Si 5.788 0.006 27.994", "Si 0.014 3.856 29.355", "Si 0.014 0.006 18.464", "Si 0.014 1.931 19.826", "Si 1.939 5.780 21.188", "Si 1.939 0.006 22.549", "Si 3.863 3.856 23.911", "Si 3.863 5.781 25.272", "Si 5.788 1.931 26.633", "Si 5.788 3.856 27.994", "Si 0.014 0.006 29.355", "Si 3.863 5.781 30.716", "Si 5.788 1.931 32.077", "Si 5.788 3.856 33.435", "Si 0.014 0.006 34.800", "Si 0.014 1.931 36.151", "Si 3.863 1.931 30.716", "Si 5.788 5.781 32.077", "Si 5.788 0.006 33.435", "Si 0.014 3.856 34.800", "Si 0.014 5.781 36.151", "Al 5.788 1.931 37.675", "Al 3.863 1.932 39.678", "Al 1.939 1.932 41.800", "Al 1.939 0.007 39.633", "Al 0.014 0.007 41.748", "Al 5.788 5.781 37.675", "Al 3.863 5.781 39.678", "Al 1.939 5.781 41.800", "Al 1.938 3.856 39.633", "Al 0.014 3.856 41.748", "Si 0.014 5.780 30.716", "Si 1.939 1.931 32.077", "Si 1.939 3.856 33.435", "Si 3.863 0.006 34.800", "Si 3.863 1.931 36.151", "Si 0.014 1.931 30.716", "Si 1.939 5.781 32.077", "Si 1.939 0.006 33.435", "Si 3.863 3.856 34.800", "Si 3.863 5.781 36.151", "Al 1.938 1.931 37.675", "Al 0.014 1.931 39.678", "Al 5.788 1.932 41.800", "Al 5.788 0.007 39.633", "Al 3.863 0.007 41.748", "Al 1.938 5.781 37.675", "Al 0.014 5.781 39.678", "Al 5.788 5.781 41.800", "Al 5.788 3.856 39.633", "Al 3.863 3.856 41.748", "Al 3.863 1.932 43.918", "Al 1.938 1.932 45.996", "Al 0.014 1.932 48.090", "Al 5.788 1.932 50.223", "Al 3.859 1.932 52.295", "Al 1.939 0.007 43.880", "Al 0.014 0.007 45.993", "Al 5.788 0.007 48.079", "Al 3.863 0.007 50.223", "Al 1.935 0.007 52.295", "Al 3.863 5.781 43.918", "Al 1.938 5.781 45.996", "Al 0.014 5.781 48.090", "Al 5.788 5.782 50.223", "Al 3.859 5.782 52.295", "Al 1.939 3.857 43.880", "Al 0.014 3.857 45.993", "Al 5.788 3.857 48.079", "Al 3.863 3.857 50.223", "Al 1.935 3.857 52.295", "Al 0.014 1.932 43.918", "Al 5.788 1.932 45.996", "Al 3.863 1.932 48.090", "Al 1.938 1.932 50.223", "Al 0.010 1.932 52.295", "Al 5.788 0.007 43.880", "Al 3.863 0.007 45.993", "Al 1.939 0.007 48.079", "Al 0.013 0.007 50.223", "Al 5.784 0.007 52.295", "Al 0.014 5.781 43.918", "Al 5.788 5.781 45.996", "Al 3.863 5.781 48.090", "Al 1.938 5.782 50.223", "Al 0.010 5.782 52.295", "Al 5.788 3.857 43.880", "Al 3.863 3.857 45.993", "Al 1.939 3.857 48.079", "Al 0.013 3.857 50.223", "Al 5.784 3.857 52.295"], "doped": ["Si 3.554 3.855 7.521", "Si 3.903 5.779 8.806", "Si 5.823 1.926 10.167", "Si 5.786 3.849 11.529", "Si 0.012 -0.004 12.892", "Si 0.014 1.920 14.255", "Si 1.939 5.766 15.618", "Si 1.938 -0.010 16.981", "Si 3.555 0.004 7.520", "Si 3.902 1.929 8.805", "Si 5.823 5.775 10.167", "Si 5.786 0.000 11.529", "Si 0.012 3.846 12.891", "Si 0.014 5.769 14.254", "Si 1.939 1.916 15.618", "Si 1.938 3.840 16.982", "Si 7.404 3.855 7.520", "Si 0.053 5.780 8.805", "Si 1.973 1.926 10.167", "Si 1.937 3.850 11.529", "Si 3.861 -0.004 12.892", "Si 3.863 1.920 14.255", "Si 5.788 5.766 15.617", "Si 5.788 -0.010 16.980", "Si 7.404 0.006 7.521", "Si 0.053 1.931 8.806", "Si 1.973 5.776 10.167", "Si 1.936 0.000 11.529", "Si 3.861 3.846 12.892", "Si 3.863 5.770 14.255", "Si 5.788 1.916 15.618", "Si 5.788 3.840 16.981", "H 2.081 3.857 7.320", "H 4.120 3.857 6.147", "H 2.081 0.005 7.318", "H 4.121 0.006 6.147", "H 0.270 3.855 6.147", "H 5.930 3.857 7.319", "H 5.930 0.009 7.320", "H 0.269 0.007 6.147", "Si 3.863 3.836 18.345", "Si 3.863 5.760 19.708", "Si 5.788 1.906 21.072", "Si 5.788 3.830 22.435", "Si 0.014 -0.023 23.800", "Si 0.015 1.902 25.162", "Si 1.939 5.744 26.527", "Si 1.939 -0.031 27.888", "Si 3.864 3.818 29.259", "Si 3.863 -0.014 18.344", "Si 3.864 1.909 19.708", "Si 5.788 5.756 21.072", "Si 5.788 -0.020 22.437", "Si 0.015 3.825 23.796", "Si 0.015 5.748 25.161", "Si 1.939 1.897 26.528", "Si 1.939 3.820 27.895", "Si 3.870 -0.036 29.243", "Si 0.013 3.836 18.345", "Si 0.013 5.760 19.708", "Si 1.938 1.905 21.070", "Si 1.938 3.829 22.432", "Si 3.863 -0.023 23.800", "Si 3.863 1.902 25.162", "Si 5.788 5.742 26.519", "Si 5.788 -0.033 27.877", "Si 0.012 3.817 29.258", "Si 0.013 -0.013 18.344", "Si 0.013 1.910 19.708", "Si 1.938 5.756 21.071", "Si 1.938 -0.019 22.435", "Si 3.862 3.825 23.796", "Si 3.862 5.748 25.160", "Si 5.788 1.899 26.524", "Si 5.788 3.822 27.892", "Si 0.007 -0.037 29.243", "Si 3.866 5.747 30.618", "Si 5.788 1.882 31.989", "Si 5.788 3.811 33.346", "Si 0.011 -0.044 34.743", "Si 0.026 1.907 36.079", "Si 3.872 1.881 30.609", "Si 5.788 5.740 31.989", "Si 5.789 -0.040 33.361", "Si 0.052 3.785 34.671", "Si 0.068 5.682 36.033", "Al 5.787 2.242 37.569", "Al 3.902 1.981 39.651", "Al 1.939 1.954 41.779", "Al 1.939 0.057 39.613", "Al 0.013 0.042 41.741", "Al 5.787 5.602 37.470", "Al 3.815 5.788 39.716", "Al 1.939 5.807 41.806", "Al 1.938 3.840 39.611", "Al 0.010 3.879 41.746", "Si 0.011 5.747 30.618", "Si 1.938 1.864 31.953", "Si 1.938 3.794 33.277", "Si 3.866 -0.044 34.742", "Si 3.851 1.906 36.078", "Si 0.005 1.881 30.608", "Si 1.938 5.755 31.979", "Si 1.938 -0.027 33.364", "Si 3.825 3.785 34.671", "Si 3.809 5.681 36.032", "Al 1.939 1.930 37.631", "Al -0.025 1.981 39.651", "Al 5.788 1.966 41.800", "Al 5.788 0.045 39.627", "Al 3.864 0.042 41.741", "Al 1.938 5.789 37.657", "Al 0.062 5.789 39.717", "Al 5.788 5.822 41.793", "Al 5.788 3.970 39.625", "Al 3.867 3.879 41.746", "Al 3.853 1.957 43.911", "Al 1.939 1.950 45.991", "Al 0.009 1.940 48.086", "Al 5.788 1.932 50.223", "Al 3.859 1.932 52.295", "Al 1.939 0.025 43.883", "Al 0.016 0.023 45.998", "Al 5.788 0.016 48.088", "Al 3.863 0.007 50.223", "Al 1.935 0.007 52.295", "Al 3.867 5.802 43.919", "Al 1.939 5.796 45.993", "Al 0.014 5.791 48.088", "Al 5.788 5.782 50.223", "Al 3.859 5.782 52.295", "Al 1.939 3.882 43.869", "Al 0.013 3.873 45.993", "Al 5.788 3.870 48.081", "Al 3.863 3.857 50.223", "Al 1.935 3.857 52.295", "Al 0.024 1.957 43.911", "Al 5.788 1.944 45.996", "Al 3.868 1.940 48.086", "Al 1.938 1.932 50.223", "Al 0.010 1.932 52.295", "Al 5.788 0.035 43.887", "Al 3.861 0.023 45.998", "Al 1.939 0.017 48.072", "Al 0.013 0.007 50.223", "Al 5.784 0.007 52.295", "Al 0.011 5.802 43.919", "Al 5.788 5.798 45.996", "Al 3.863 5.791 48.088", "Al 1.938 5.782 50.223", "Al 0.010 5.782 52.295", "Al 5.788 3.875 43.888", "Al 3.865 3.873 45.992", "Al 1.939 3.863 48.075", "Al 0.013 3.857 50.223", "Al 5.784 3.857 52.295", "F 5.788 7.448 37.799"]}, "notes_on_the_results": {"warnings": ["In r²SCAN the fit leaves Al under a mean pressure of 4.2 GPa, which can move a misfitting dopant's energy there by tenths of an eV from a relaxed film's.", "In r²SCAN the segregation energy from Si changes by +0.34 eV at the lower density, so the main value isn't a lone dopant's.", "Inside Al, r²SCAN puts F 0.39 eV lower in place of Al, so the main value from there isn't counted from its lowest site.", "1 of the proposed sites gave no result in DFT, so a lower one may have been lost."]}, "run_times": ["r²SCAN relaxation in our DFT code, 37 runs (156 to 157 atoms): 46 to 469 s each on 16 vCPUs (AMD EPYC).", "search of the dopant's sites with the learned potential PET-MAD (156 atoms): 358 s on 16 vCPUs (Intel Xeon).", "r²SCAN single point in our DFT code, 20 runs (1 to 157 atoms): 10 to 291 s each on 16 vCPUs (AMD EPYC).", "r²SCAN relaxation in our DFT code, with no result as it stopped with an error, 2 runs: 173 to 249 s each on 16 vCPUs (AMD EPYC).", "HSE06 single point in our DFT code, 9 runs (156 to 157 atoms): 131 to 265 s each on 32 vCPUs (AMD EPYC).", "HSE06 single point in our DFT code (156 atoms): 255 s on 16 vCPUs (AMD EPYC).", "r²SCAN relaxation in our DFT code, 9 runs (624 to 625 atoms): 354 to 799 s each on 60 vCPUs (AMD EPYC, Intel Xeon).", "r²SCAN single point in our DFT code, 4 runs (624 to 625 atoms): 280 to 516 s each on 32 vCPUs (AMD EPYC).", "r²SCAN band edges of a bulk crystal in our DFT code, 2 runs (2 atoms): 5 s each on 16 vCPUs (AMD EPYC).", "HSE06 band edges of a bulk crystal in our DFT code (2 atoms): 7 s on 16 vCPUs (AMD EPYC)."]}